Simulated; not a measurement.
{"formula": "Ba2Ca2SbAsO", "space_group": "I4mm", "property": "Bader charges", "method": {"name": "r²SCAN+rVV10, with Bader's analysis of the density", "program": "our DFT code", "known_error": "In our tests on over 100 crystals, our DFT code's and VASP's mean charges of an element differed by 0.01 e in the median, and by about 0.3 e at most, in perchlorates, where our DFT code's match a calculation with all the electrons."}, "notes": ["A Bader charge is not an oxidation state: in a salt it's usually smaller, and in an alloy it also counts how the atoms share the space.", "Our own script averages the atoms' charges, and gives any maximum of the density on a bond between two like atoms of a non-metal or metalloid to those atoms.", "The values leave out spin–orbit coupling.", "The remaining notes are on the crystal's structure and ground state.", "Without spin–orbit coupling, a narrow gap in r²SCAN+rVV10 of a compound of Sb, Te, Hg or Tl can be too wide as well as too narrow.", "With spin–orbit coupling a gap in r²SCAN+rVV10 is usually too narrow, so it needn't be nearer the real one than the gap without."], "values": {"mean_charges_e": {"Ba": 1.3, "Ca": 1.43, "Sb": -1.94, "As": -1.99, "O": -1.53}, "mean_basin_volumes_Å3": {"Ba": 29.6, "Ca": 13.7, "Sb": 50.4, "As": 44.5, "O": 16.7}}, "structure": {"cell": {"a": 4.783, "c": 17.33}, "sites": [["Ba", "2a", 0, 0, 0], ["Ba", "2a", 0, 0, 0.3365], ["Ca", "4b", 0, 0.5, 0.1602], ["Sb", "2a", 0, 0, 0.7908], ["As", "2a", 0, 0, 0.5398], ["O", "2a", 0, 0, 0.1581]], "relaxed_in": "r²SCAN+rVV10", "starting_structure": "a calculated one from the Open Quantum Materials Database"}, "ground_state": {"method": "r²SCAN+rVV10", "program": "our DFT code", "energy_above_hull_meV_per_atom": 8, "magnetic_order": "none"}, "run_times": {"this_property": ["Our DFT code, r²SCAN+rVV10 single point with Bader charges (7 atoms, 243 k-points): 17 s on 4 vCPUs (AMD EPYC)."]}}